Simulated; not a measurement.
{"defect": "a vacancy of Ga", "place": "6.0 Å into the GaN from interface 1, the Ga face, (0001), of GaN under SiO₂", "stack": "SiO₂ on the polar faces of GaN", "series": ["the Ga vacancy in a stack of SiO₂ on the polar faces of GaN, by its depth at interface 2, the N face, (000-1), of GaN under SiO₂"], "model": "The clean cell has 266 atoms and is 11.5 × 11.5 Å in the plane. It repeats 12 Å of GaN and 13 Å of amorphous SiO₂, with no vacuum. In the plane the GaN has r²SCAN's lattice constant (a = 3.184 Å). The film is one small, fully bonded network of about 2.3 g/cm³, which stands in for the glass. Interface 1 has 12 Ga–O bonds to the film. Interface 2 has seven N–Si and four N–Ga bonds to the film, with four Ga atoms in the film beside it. Both faces' bonding was chosen by counting electrons, to fill every bond and to offset the crystal's polarisation. The cell has one threefold Ga atom and three threefold O atoms. The cell is one of 48 networks that were annealed by switching bonds under a model of springs, with six H atoms on chosen sorts of site. The learned potential PET-MAD relaxed the lowest, and r²SCAN chose among eight for a low energy, a clean gap, a small field in the channel and a usual density. The cell was aged until 47 anneals and pushes with PET-MAD proposed nothing that r²SCAN put 0.01 eV lower. r²SCAN then relaxed its atoms and its period. A real interface has many local structures, and this is only one.", "method": "Plane-wave PAW DFT in our DFT code, with waves that fade out about a cutoff of 510 eV and end at 561, the one k-point (¼, ¼, ¼) and 0.01 eV of Gaussian smearing. The meta-GGA r²SCAN and the screened hybrid HSE06 each relaxed all the atoms, at a fixed lattice. The learned potential PET-MAD, which knows no charge, relaxed 86 starts near this site and proposed 32 forms. Rough neutral single points, and then the relaxed states' orbitals, suggested which charges could be stable with the Fermi level between about -0.2 and 3.5 eV on HSE06's scale below. No charge past ±4 was tried, nor past ±2 in a cell that differs from the clean one only by an O atom or an added H. r²SCAN relaxed the likeliest forms, and some that were built by rule, with the charge +4, +3, +2, +1, 0, −1, −2 or −3. In each charge that it held, it also relaxed any new form among the lowest two that another learned potential found from those forms and 32 or more distortions. That search had two rounds, whose starts and forms are counted together, repeats included. The second had more and other distortions, and handed up to twice as many forms to r²SCAN. In the end, in the model of the images, one Gaussian and its dipole were replaced, unless that gave a lower energy, by three Gaussian charges of either sign, at the defect's centre and 4 Å above and below it, which add up to its own and are fitted to the far atoms' potential. The forms were then ranked again. HSE06 relaxed the lowest of them and further starts, with the charge +4, +3, +2, +1, 0, −1, −2 or −3. Each charge's lowest state was then solved again, in every functional, with a free spin and a search for lower electronic states. A charge counts only if it stays at the defect. Its periodic images are removed by this study's own solution of Komsa and Pasquarello's model, with a Gaussian charge and a fitted dipole between layers of calculated permittivity, lined up at the far atoms. As a check, HSE06 relaxed each state again in a cell of twice the area, without that search. A layer's band edges are calculated apart, in the same functional on a k-mesh, and lined up by the potential at its inner atoms. They are the bulk material's, and lack a thin layer's confinement, though a monolayer's are those of the lone sheet. A crystal's have r²SCAN's shift from spin–orbit coupling, which nothing else has, and a glass's lie in the tails of its bands. No energy has vibrations or temperature.", "known_errors": "Against 10 measured levels of dangling bonds at Si and SiC under SiO₂, HSE06 was 0.58 eV off on average (28% of the gap). That failed our check, as it did no better between like cases than predicting no change. On Si its +1/0 levels were on average 0.31 eV too low (28%), and its 0/−1 levels 0.13 eV too high (12%). On SiC those of a C adatom over a second-layer C, which may not be the measured centre, were 2.01 eV too high (62%). On the hollow site, which was tried afterwards, its +1/0 level was 0.43 eV too low (13%), and its 0/−1 level 0.92 eV too high (28%). Against 46 measured levels of main-group defects in bulk crystals, placed in the middle of such stacks' channels, HSE06 gave a value for 43, and was 0.13 eV off on average (7% of the gap). That missed our marks, but beat predicting no change between like cases. Against 24 measured levels of transition metals placed likewise, HSE06 was 0.18 eV off on average (13% of the gap). That passed our check. Against 9 measured levels in insulators, which are less surely assigned, HSE06 gave a value for 7, and was 0.54 eV off on average (8% of the insulator's calculated gap), mostly too low. That missed our marks, but beat predicting no change between like cases. Against 36 measured valence offsets at insulators, HSE06 was 0.73 eV off on average (36% of their size), mostly too low. That missed our marks, but beat predicting no change between like cases. HSE06's isotropic hyperfine couplings were a median of 22% from 9 measured ones. That missed our marks, but beat predicting no change between like cases. This stack's HSE06 barrier for holes from GaN into amorphous SiO₂, at its (0001) face, is 1.16 eV (53%) under the median of 4 laboratories' measurements, which span 1.4 eV. This stack's HSE06 barrier for holes from GaN into amorphous SiO₂, at its (000-1) face, is 1.60 eV (60%) under the median of 2 laboratories' measurements, which span 1.1 eV. This stack's HSE06 barrier for electrons from GaN into amorphous SiO₂, at its (0001) face, is 0.31 eV (11%) over one laboratory's measurement. This stack's HSE06 barrier for electrons from GaN into amorphous SiO₂, at its (000-1) face, is 1.10 eV (52%) over one laboratory's measurement. A 4×4 k-mesh moved r²SCAN's formation energies of seven defects by up to 0.03 eV (about 1%) in a stack on Si that is 12 Å wide, and a Si vacancy's by 0.18 eV (about 5%) in one of 11 Å. The search for forms had one round unless the method says two, and it can miss a lower one, above all in a glass. After one round, a harder search put some charge over 0.1 eV lower in r²SCAN in 18 of 70 random defects, by 0.55 eV on average (19% of those formation energies) and up to 1.3. After two, a third round did so in 8 of 50 others, by 0.47 eV on average (23% of those formation energies) and up to 1.0. A state with fewer than two unpaired electrons had our DFT code's light search for lower electronic states, and its standard one lowered none of 180 such states. In 139 defects, VASP's r²SCAN levels on the same structures differed by 0.02 eV on average (0.8% of the first layer's HSE06 gap).", "notes": ["In HSE06's charge +4, +3, +2 and +1 a neighbouring N has moved into the vacant site and left its own, which makes another defect. So a level between such a charge and another joins two different defects.", "In charge +2 and +1 the atoms ended in different forms in HSE06 and r²SCAN, so part of their difference is one of structure.", "A cell of twice the area moves HSE06's energy of charge +4 by -0.18 eV, so the values aren't converged to better than that."], "conventions": "Edges, levels and orbitals count from each functional's own valence edge of GaN, where that layer comes nearest to the defect. A formation energy has the Fermi level there, and exchanges atoms with α-Ga. A solid element has its r²SCAN structure, a dense k-mesh, and no spin unless it's Cr, Mn, Fe, Co or Ni. A hybrid's energy for a metal is a doubtful zero, as the program often warned there of an unstable state, and its search lowered Co and Ni by 0.1 to 0.3 eV an atom. Atoms keep their numbers in the clean stack. The near atoms' places count from the defect's centre, with z across the layers. Each is at its periodic image nearest that, so a bond may cross the cell's edge. An IAO charge is an atom's charge in our DFT code's intrinsic atomic orbitals. A distortion includes any shift of whole layers against each other, which so small a cell can exaggerate.", "the_site_in_the_clean_stack_in_HSE06": {"atoms": [{"atom": "Ga81", "bonds_angstrom": ["N 1.927", "N 1.934", "N 1.943", "N 1.955"], "bond_angles_degrees": [107.9, 108.0, 109.3, 110.4, 110.5, 110.6], "iao_charge": 0.85}], "distances_between_its_neighbours_angstrom": [3.12, 3.13, 3.17, 3.19, 3.19, 3.2]}, "band_edges_eV": {"HSE06": {"GaN": {"valence": 0.0, "conduction": 3.21}, "amorphous SiO₂": {"valence": -1.02, "conduction": 6.46}}, "HISS": {"GaN": {"valence": 0.0, "conduction": 4.06}, "amorphous SiO₂": {"valence": -1.32, "conduction": 7.23}}, "TASK": {"GaN": {"valence": 0.0, "conduction": 3.11}, "amorphous SiO₂": {"valence": -0.88, "conduction": 7.61}}, "r²SCAN": {"GaN": {"valence": 0.0, "conduction": 2.36}, "amorphous SiO₂": {"valence": -0.75, "conduction": 5.61}}, "G₀W₀ from HSE06, in the bulk crystal, on HSE06's scale, with no like correction to the defect's levels": {"known_error": "G₀W₀'s edges aren't shown to be better than the hybrids'. It has no vertex terms or vibrations, its gap of Si is 1.41 eV, or 26% over the 1.12 measured at room temperature, and a start from r²SCAN made seven crystals' gaps 6 to 15% narrower.", "GaN": {"valence": -0.8, "conduction": 3.11}}}, "lowest held charges as the Fermi level rises through the gap of GaN": {"HSE06": ["+4", "+3", "0", "−1", "−2", "−3"], "HISS": ["+4", "+3", "0", "−1", "−2", "−3"], "TASK": ["+3", "0", "−1", "−2", "−3"], "r²SCAN": ["+3", "0", "−1", "−2", "−3"]}, "charge_transition_levels": [{"charges": "+4/+3", "eV": {"HSE06": 0.01, "HISS": 0.36, "TASK": -0.52, "r²SCAN": -0.55}, "against GaN": {"in the gap": ["HSE06", "HISS"], "under the valence edge": ["TASK", "r²SCAN"]}, "in_HSE06": {"both_charges_can_be_the_lowest": true, "mass_weighted_distortion_angstrom_root_u": 2.2, "note": "The two charges differ in their bonds, so the distortion and any relaxation energy include that rebonding, which may have a barrier.", "from the edges of GaN, eV": {"over_valence": 0.01, "under_conduction": 3.2}, "from the edges of amorphous SiO₂, eV": {"over_valence": 1.03, "under_conduction": 6.45}, "at the fixed atoms of charge +4": {"vertical_level_eV": 1.15, "relaxation_energy_eV": 1.13}, "at the fixed atoms of charge +3": {"vertical_level_eV": -1.1, "relaxation_energy_eV": 1.11}, "eV in a cell of twice the area": 0.1}}, {"charges": "+3/+2", "eV": {"HSE06": 1.04, "HISS": 1.48, "TASK": 0.62, "r²SCAN": 0.4}, "against GaN": {"in the gap": ["HSE06", "HISS", "TASK", "r²SCAN"]}, "in_HSE06": {"both_charges_can_be_the_lowest": false, "mass_weighted_distortion_angstrom_root_u": 8.9, "from the edges of GaN, eV": {"over_valence": 1.04, "under_conduction": 2.17}, "from the edges of amorphous SiO₂, eV": {"over_valence": 2.06, "under_conduction": 5.41}, "at the fixed atoms of charge +3": {"vertical_level_eV": 2.26, "relaxation_energy_eV": 1.21}, "at the fixed atoms of charge +2": {"vertical_level_eV": -0.43, "relaxation_energy_eV": 1.47}, "eV in a cell of twice the area": 1.05}}, {"charges": "+3/0", "eV": {"HSE06": 1.0, "HISS": 1.24, "TASK": 0.13, "r²SCAN": 0.22}, "against GaN": {"in the gap": ["HSE06", "HISS", "TASK", "r²SCAN"]}, "in_HSE06": {"both_charges_can_be_the_lowest": true, "mass_weighted_distortion_angstrom_root_u": 12.3, "note": "The two charges differ in their bonds, so the distortion and any relaxation energy include that rebonding, which may have a barrier.", "from the edges of GaN, eV": {"over_valence": 1.0, "under_conduction": 2.21}, "from the edges of amorphous SiO₂, eV": {"over_valence": 2.01, "under_conduction": 5.46}, "eV in a cell of twice the area": 1.02}}, {"charges": "+2/+1", "eV": {"HSE06": 0.95, "HISS": 1.33, "TASK": 0.46, "r²SCAN": 0.18}, "against GaN": {"in the gap": ["HSE06", "HISS", "TASK", "r²SCAN"]}, "in_HSE06": {"both_charges_can_be_the_lowest": false, "mass_weighted_distortion_angstrom_root_u": 2.0, "from the edges of GaN, eV": {"over_valence": 0.95, "under_conduction": 2.26}, "from the edges of amorphous SiO₂, eV": {"over_valence": 1.97, "under_conduction": 5.51}, "at the fixed atoms of charge +2": {"vertical_level_eV": 1.92, "relaxation_energy_eV": 0.97}, "at the fixed atoms of charge +1": {"vertical_level_eV": 0.18, "relaxation_energy_eV": 0.77}, "eV in a cell of twice the area": 0.98}}, {"charges": "+1/0", "eV": {"HSE06": 1.0, "HISS": 0.92, "TASK": -0.7, "r²SCAN": 0.07}, "against GaN": {"in the gap": ["HSE06", "HISS", "r²SCAN"], "under the valence edge": ["TASK"]}, "in_HSE06": {"both_charges_can_be_the_lowest": false, "mass_weighted_distortion_angstrom_root_u": 11.0, "note": "The two charges differ in their bonds, so the distortion and any relaxation energy include that rebonding, which may have a barrier.", "from the edges of GaN, eV": {"over_valence": 1.0, "under_conduction": 2.21}, "from the edges of amorphous SiO₂, eV": {"over_valence": 2.01, "under_conduction": 5.46}, "at the fixed atoms of charge 0": {"vertical_level_eV": 0.33, "relaxation_energy_eV": 0.66}, "eV in a cell of twice the area": 1.04}}, {"charges": "0/−1", "eV": {"HSE06": 1.42, "HISS": 1.66, "TASK": 0.91, "r²SCAN": 0.98}, "against GaN": {"in the gap": ["HSE06", "HISS", "TASK", "r²SCAN"]}, "in_HSE06": {"both_charges_can_be_the_lowest": true, "mass_weighted_distortion_angstrom_root_u": 2.2, "from the edges of GaN, eV": {"over_valence": 1.42, "under_conduction": 1.79}, "from the edges of amorphous SiO₂, eV": {"over_valence": 2.43, "under_conduction": 5.04}, "at the fixed atoms of charge 0": {"vertical_level_eV": 2.01, "relaxation_energy_eV": 0.59}, "at the fixed atoms of charge −1": {"vertical_level_eV": 0.89, "relaxation_energy_eV": 0.52}, "eV in a cell of twice the area": 1.43}}, {"charges": "−1/−2", "eV": {"HSE06": 1.95, "HISS": 2.32, "TASK": 1.39, "r²SCAN": 1.51}, "against GaN": {"in the gap": ["HSE06", "HISS", "TASK", "r²SCAN"]}, "in_HSE06": {"both_charges_can_be_the_lowest": true, "mass_weighted_distortion_angstrom_root_u": 5.1, "that without the shift of the whole GaN against the rest": 4.4, "note": "The two charges differ in their bonds, so the distortion and any relaxation energy include that rebonding, which may have a barrier.", "from the edges of GaN, eV": {"over_valence": 1.95, "under_conduction": 1.26}, "from the edges of amorphous SiO₂, eV": {"over_valence": 2.97, "under_conduction": 4.51}, "at the fixed atoms of charge −1": {"vertical_level_eV": 2.56, "relaxation_energy_eV": 0.61}, "at the fixed atoms of charge −2": {"vertical_level_eV": 1.39, "relaxation_energy_eV": 0.56}, "eV in a cell of twice the area": 1.88}}, {"charges": "−2/−3", "eV": {"HSE06": 2.44, "HISS": 2.88, "TASK": 1.74, "r²SCAN": 1.96}, "against GaN": {"in the gap": ["HSE06", "HISS", "TASK", "r²SCAN"]}, "in_HSE06": {"both_charges_can_be_the_lowest": true, "mass_weighted_distortion_angstrom_root_u": 6.9, "note": "The two charges differ in their bonds, so the distortion and any relaxation energy include that rebonding, which may have a barrier.", "note_on_the_distortion": "Its largest move is O152's, about 5 Å from the defect, and may be a rearrangement of the stack's own. The atoms within 5 Å of the defect give 3.5 Å√u.", "from the edges of GaN, eV": {"over_valence": 2.44, "under_conduction": 0.77}, "from the edges of amorphous SiO₂, eV": {"over_valence": 3.46, "under_conduction": 4.01}, "at the fixed atoms of charge −2": {"vertical_level_eV": 3.27, "relaxation_energy_eV": 0.83}, "at the fixed atoms of charge −3": {"vertical_level_eV": 1.81, "relaxation_energy_eV": 0.63}, "eV in a cell of twice the area": 2.42}}], "U = E(q+1) + E(q−1) − 2E(q), in eV, by q": {"+3": {"HSE06": 1.03, "HISS": 1.12, "TASK": 1.15, "r²SCAN": 0.95}, "+2": {"HSE06": -0.09, "HISS": -0.15, "TASK": -0.17, "r²SCAN": -0.22}, "+1": {"HSE06": 0.04, "HISS": -0.41, "TASK": -1.16, "r²SCAN": -0.11}, "0": {"HSE06": 0.42, "HISS": 0.74, "TASK": 1.61, "r²SCAN": 0.9}, "−1": {"HSE06": 0.53, "HISS": 0.67, "TASK": 0.48, "r²SCAN": 0.53}, "−2": {"HSE06": 0.49, "HISS": 0.56, "TASK": 0.35, "r²SCAN": 0.46}}, "charge_states": [{"charge": "+4", "formation_energy_eV": {"HSE06": 4.8, "HISS": 4.04, "r²SCAN": 7.27}, "in_HSE06": {"net_spin_moment_mu_B": 1, "atoms": [{"atom": "N96", "bonds_angstrom": {"N63": 1.415, "Ga111": 2.085, "Ga108": 2.112, "Ga110": 2.138}, "bond_angles_degrees": [98.4, 99.5, 100.6, 114.5, 115.2, 124.6], "iao_charge": -0.53, "iao_charge_in_the_clean_stack": -0.86}, {"atom": "N65", "bonds_angstrom": {"N63": 1.428, "Ga83": 2.077, "Ga50": 2.127, "Ga78": 2.166}, "bond_angles_degrees": [98.5, 101.6, 103.3, 106.9, 121.3, 122.3], "iao_charge": -0.53, "iao_charge_in_the_clean_stack": -0.85}, {"atom": "N66", "bonds_angstrom": {"N63": 1.431, "Ga84": 2.066, "Ga82": 2.134, "Ga51": 2.181}, "bond_angles_degrees": [98.9, 101.4, 103.0, 107.4, 120.8, 122.2], "iao_charge": -0.53, "iao_charge_in_the_clean_stack": -0.85}, {"atom": "N63", "bonds_angstrom": {"N96": 1.415, "N65": 1.428, "N66": 1.431}, "bond_angles_degrees": [118.1, 118.2, 118.7], "iao_charge": 0.26, "iao_charge_in_the_clean_stack": -0.85}, {"atom": "Ga48", "bonds_angstrom": {"N43": 1.885, "N44": 1.885, "N36": 1.892, "N3": 2.289}, "bond_angles_degrees": [90.3, 91.5, 93.1, 119.7, 119.8, 120.3], "iao_charge": 0.89, "iao_charge_in_the_clean_stack": 0.85}, {"atom": "Ga88", "bonds_angstrom": {"N62": 1.853, "N103": 1.853, "N70": 1.856}, "bond_angles_degrees": [115.0, 118.5, 122.9], "iao_charge": 0.91, "iao_charge_in_the_clean_stack": 0.85}, {"atom": "Ga89", "bonds_angstrom": {"N75": 1.855, "N104": 1.857, "N73": 1.858}, "bond_angles_degrees": [116.5, 119.1, 120.4], "iao_charge": 0.91, "iao_charge_in_the_clean_stack": 0.85}], "distances_across_the_defect_angstrom": {"N96–N63": 1.42, "N65–N63": 1.43, "N66–N63": 1.43, "N96–N65": 2.44, "N96–N66": 2.44, "N65–N66": 2.46}, "new_bonds_angstrom": {"N3–Ga48": 2.29, "N63–N65": 1.43, "N63–N66": 1.43, "N63–N96": 1.42}, "broken_bonds_angstrom": {"Ga48–N63": 4.21, "N63–Ga88": 4.0, "N63–Ga89": 3.93}, "largest_move_of_a_host_atom_angstrom": {"within 5 Å": 2.41, "beyond": 0.19}, "hirshfeld_spins": {"N63": 0.42, "N65": 0.1, "N66": 0.1, "N96": 0.1}, "hyperfine_couplings_MHz": [{"atom": "N63", "isotope": "N-14", "isotropic": 62.6, "principal_values": [31.9, 31.9, 123.9]}, {"atom": "Ga83", "isotope": "Ga-69", "isotropic": 77.4, "principal_values": [64.4, 65.5, 102.4]}, {"atom": "Ga84", "isotope": "Ga-69", "isotropic": 73.9, "principal_values": [60.9, 61.9, 98.9]}, {"atom": "N66", "isotope": "N-14", "isotropic": 6.0, "principal_values": [-0.5, 0.3, 18.2]}], "localised_orbitals": [{"eV": -1.02, "spin": "up", "filling": 1.0, "share_on_the_near_atoms": 0.43, "largest_shares": {"N63": 0.14, "N96": 0.08, "N65": 0.07, "N66": 0.07}}, {"eV": 0.98, "spin": "down", "filling": 0.0, "share_on_the_near_atoms": 0.82, "largest_shares": {"N63": 0.35, "N65": 0.09, "N66": 0.09, "N96": 0.09}}, {"eV": 1.68, "spin": "up", "filling": 0.0, "share_on_the_near_atoms": 0.53, "largest_shares": {"Ga89": 0.2, "Ga88": 0.18, "Ga48": 0.05, "N73": 0.04}}, {"eV": 1.72, "spin": "down", "filling": 0.0, "share_on_the_near_atoms": 0.53, "largest_shares": {"Ga89": 0.19, "Ga88": 0.18, "N63": 0.05, "Ga48": 0.05}}], "included_correction_for_periodic_images_eV": 1.7, "near_atoms_angstrom": {"N63": [0.41, 0.12, 0.17], "N65": [1.13, -0.94, -0.43], "N66": [0.46, 1.42, -0.42], "N96": [0.12, 0.04, 1.56], "Ga108": [-1.74, -0.53, 2.37], "Ga50": [1.24, -1.2, -2.54], "Ga82": [-0.91, 2.95, 0.14], "Ga78": [0.77, -3.01, 0.12], "Ga51": [0.42, 1.71, -2.58], "Ga83": [3.12, -0.71, 0.12], "Ga84": [2.27, 2.27, 0.12], "Ga111": [0.48, 1.8, 2.62], "Ga110": [1.38, -1.3, 2.66], "N36": [-0.03, 0.01, -3.31], "Ga89": [-3.42, 1.01, 0.16], "Ga88": [-2.39, -2.74, 0.14], "N75": [-2.63, 2.49, -0.62], "N62": [-0.92, -3.6, -0.59], "N104": [-3.12, 0.76, 1.97], "N103": [-2.24, -2.35, 1.95], "Ga48": [-1.84, -0.53, -3.33], "N43": [-2.28, -2.36, -3.22], "N44": [-3.2, 0.77, -3.31], "N73": [-4.91, 0.22, -0.62], "N70": [-4.08, -2.81, -0.62], "N3": [-1.82, -0.55, -5.62]}}, "change of HSE06's formation energy in a cell of twice the area, eV": -0.18, "higher_forms_without_the_electronic_search": {"HSE06": [{"eV_higher": 0.22, "net_spin_moment_mu_B": 1, "new_bonds_angstrom": {"N3–Ga48": 2.34, "N63–N66": 1.38, "N63–N96": 1.26}, "broken_bonds_angstrom": {"Ga48–N63": 3.95, "N63–Ga88": 3.86, "N63–Ga89": 3.15, "N96–Ga110": 2.97}}], "r²SCAN": [{"eV_higher": 0.09, "net_spin_moment_mu_B": 1, "new_bonds_angstrom": {"N63–N66": 1.39, "N63–N96": 1.27}, "broken_bonds_angstrom": {"Ga48–N63": 3.92, "N63–Ga88": 3.84, "N63–Ga89": 3.16, "N96–Ga110": 2.92}}, {"eV_higher": 0.17, "net_spin_moment_mu_B": 1, "new_bonds_angstrom": {"N63–N65": 1.39, "N63–N96": 1.28}, "broken_bonds_angstrom": {"Ga48–N63": 3.94, "N63–Ga88": 3.16, "N63–Ga89": 3.82, "N96–Ga111": 2.82}}, {"eV_higher": 0.51, "net_spin_moment_mu_B": 1, "new_bonds_angstrom": {"N65–N66": 1.38, "N66–N96": 1.29}, "broken_bonds_angstrom": {"Ga51–N66": 3.77, "N66–Ga82": 3.75, "N66–Ga84": 3.07, "N96–Ga108": 2.57}}]}}, {"charge": "+3", "formation_energy_eV": {"HSE06": 4.82, "HISS": 4.4, "r²SCAN": 6.72}, "in_HSE06": {"net_spin_moment_mu_B": 0, "atoms": [{"atom": "N96", "bonds_angstrom": {"N63": 1.519, "Ga108": 2.018, "Ga111": 2.038, "Ga110": 2.08}, "bond_angles_degrees": [99.9, 100.3, 102.2, 114.5, 118.0, 119.0], "iao_charge": -0.55, "iao_charge_in_the_clean_stack": -0.86}, {"atom": "N65", "bonds_angstrom": {"N63": 1.522, "Ga83": 2.019, "Ga50": 2.063, "Ga78": 2.097}, "bond_angles_degrees": [99.1, 103.1, 104.5, 115.7, 116.1, 116.1], "iao_charge": -0.54, "iao_charge_in_the_clean_stack": -0.85}, {"atom": "N66", "bonds_angstrom": {"N63": 1.53, "Ga84": 2.014, "Ga82": 2.076, "Ga51": 2.1}, "bond_angles_degrees": [99.5, 102.7, 104.4, 115.4, 116.2, 116.4], "iao_charge": -0.55, "iao_charge_in_the_clean_stack": -0.85}, {"atom": "N63", "bonds_angstrom": {"N96": 1.519, "N65": 1.522, "N66": 1.53}, "bond_angles_degrees": [110.8, 110.8, 111.5], "iao_charge": 0.03, "iao_charge_in_the_clean_stack": -0.85}, {"atom": "Ga48", "bonds_angstrom": {"N43": 1.881, "N44": 1.882, "N36": 1.883}, "bond_angles_degrees": [119.4, 120.0, 120.6], "iao_charge": 0.9, "iao_charge_in_the_clean_stack": 0.85}, {"atom": "Ga88", "bonds_angstrom": {"N103": 1.852, "N62": 1.854, "N70": 1.864}, "bond_angles_degrees": [115.1, 118.1, 122.2], "iao_charge": 0.91, "iao_charge_in_the_clean_stack": 0.85}, {"atom": "Ga89", "bonds_angstrom": {"N75": 1.857, "N104": 1.857, "N73": 1.863}, "bond_angles_degrees": [116.7, 118.6, 119.5], "iao_charge": 0.9, "iao_charge_in_the_clean_stack": 0.85}], "distances_across_the_defect_angstrom": {"N96–N63": 1.52, "N65–N63": 1.52, "N66–N63": 1.53, "N96–N65": 2.5, "N96–N66": 2.51, "N65–N66": 2.52}, "new_bonds_angstrom": {"N63–N65": 1.52, "N63–N66": 1.53, "N63–N96": 1.52}, "broken_bonds_angstrom": {"Ga48–N63": 3.91, "N63–Ga88": 3.74, "N63–Ga89": 3.66}, "largest_move_of_a_host_atom_angstrom": {"within 5 Å": 2.12, "beyond": 0.16}, "localised_orbitals": [{"eV": -0.74, "spin": "both", "filling": 1.0, "share_on_the_near_atoms": 0.63, "largest_shares": {"N63": 0.24, "N96": 0.11, "N65": 0.09, "N66": 0.09}}, {"eV": 2.08, "spin": "both", "filling": 0.0, "share_on_the_near_atoms": 0.51, "largest_shares": {"Ga89": 0.19, "Ga88": 0.18, "Ga48": 0.06, "N63": 0.06}}], "included_correction_for_periodic_images_eV": 0.92, "near_atoms_angstrom": {"N63": [0.15, 0.05, 0.08], "N65": [1.15, -0.97, -0.44], "N66": [0.46, 1.46, -0.44], "N96": [0.1, 0.03, 1.59], "Ga108": [-1.69, -0.52, 2.36], "Ga50": [1.23, -1.2, -2.49], "Ga82": [-0.89, 2.93, 0.12], "Ga78": [0.78, -2.96, 0.1], "Ga51": [0.41, 1.71, -2.52], "Ga83": [3.07, -0.7, 0.11], "Ga84": [2.23, 2.24, 0.12], "Ga111": [0.48, 1.77, 2.59], "Ga110": [1.36, -1.26, 2.63], "N36": [-0.02, 0.02, -3.3], "Ga89": [-3.39, 0.99, 0.16], "Ga88": [-2.37, -2.71, 0.14], "N75": [-2.63, 2.5, -0.62], "N104": [-3.11, 0.76, 1.98], "N62": [-0.92, -3.6, -0.59], "Ga48": [-1.83, -0.52, -3.25], "N103": [-2.24, -2.34, 1.95], "N43": [-2.28, -2.35, -3.21], "N44": [-3.2, 0.77, -3.3], "N73": [-4.9, 0.22, -0.62], "N70": [-4.07, -2.8, -0.61]}}, "change of HSE06's formation energy in a cell of twice the area, eV": -0.09, "higher_forms_without_the_electronic_search": {"HSE06": [{"eV_higher": 0.09, "net_spin_moment_mu_B": 0, "new_bonds_angstrom": {"N63–N66": 1.39, "N63–N96": 1.26}, "broken_bonds_angstrom": {"Ga48–N63": 3.89, "N63–Ga88": 3.84, "N63–Ga89": 3.09, "N96–Ga110": 2.98}}], "r²SCAN": [{"eV_higher": 0.1, "net_spin_moment_mu_B": 0, "new_bonds_angstrom": {"N63–N65": 1.4, "N63–N96": 1.28}, "broken_bonds_angstrom": {"Ga48–N63": 3.89, "N63–Ga88": 3.14, "N63–Ga89": 3.8, "N96–Ga111": 2.76}}, {"eV_higher": 0.4, "net_spin_moment_mu_B": 0, "new_bonds_angstrom": {"N65–N66": 1.39, "N66–N96": 1.31}, "broken_bonds_angstrom": {"Ga51–N66": 3.77, "N66–Ga82": 3.73, "N66–Ga84": 3.08, "N96–Ga108": 2.45}}, {"eV_higher": 0.61, "net_spin_moment_mu_B": 0, "new_bonds_angstrom": {"N63–N96": 1.58, "N65–N96": 1.54, "N66–N96": 1.56}, "broken_bonds_angstrom": {"N96–Ga108": 3.34, "N96–Ga110": 3.66, "N96–Ga111": 3.63}}]}}, {"charge": "+2", "formation_energy_eV": {"HSE06": 5.86, "HISS": 5.88, "r²SCAN": 7.13}, "in_HSE06": {"net_spin_moment_mu_B": 1, "atoms": [{"atom": "N96", "bonds_angstrom": {"N63": 1.414, "Ga111": 2.058, "Ga110": 2.11, "Ga108": 2.136}, "bond_angles_degrees": [98.8, 100.9, 101.2, 113.9, 114.9, 123.7], "iao_charge": -0.53, "iao_charge_in_the_clean_stack": -0.86}, {"atom": "N65", "bonds_angstrom": {"N63": 1.425, "Ga83": 2.063, "Ga50": 2.114, "Ga78": 2.17}, "bond_angles_degrees": [97.3, 103.0, 104.0, 106.9, 121.4, 121.8], "iao_charge": -0.53, "iao_charge_in_the_clean_stack": -0.85}, {"atom": "N66", "bonds_angstrom": {"N63": 1.428, "Ga84": 2.057, "Ga82": 2.161, "Ga51": 2.162}, "bond_angles_degrees": [97.4, 103.0, 104.1, 107.4, 121.0, 121.5], "iao_charge": -0.53, "iao_charge_in_the_clean_stack": -0.85}, {"atom": "N63", "bonds_angstrom": {"N96": 1.414, "N65": 1.425, "N66": 1.428}, "bond_angles_degrees": [118.0, 118.1, 119.1], "iao_charge": 0.27, "iao_charge_in_the_clean_stack": -0.85}, {"atom": "Ga48", "bonds_angstrom": {"N43": 1.922, "N44": 1.929, "N36": 1.955}, "bond_angles_degrees": [108.9, 110.3, 112.0], "iao_charge": 0.7, "iao_charge_in_the_clean_stack": 0.85}, {"atom": "Ga88", "bonds_angstrom": {"N70": 1.933, "N103": 1.945, "N62": 1.946}, "bond_angles_degrees": [102.4, 109.1, 111.5], "iao_charge": 0.66, "iao_charge_in_the_clean_stack": 0.85}, {"atom": "Ga89", "bonds_angstrom": {"N73": 1.941, "N75": 1.951, "N104": 1.967}, "bond_angles_degrees": [103.0, 108.2, 109.8], "iao_charge": 0.62, "iao_charge_in_the_clean_stack": 0.85}], "distances_across_the_defect_angstrom": {"N96–N63": 1.41, "N65–N63": 1.42, "N66–N63": 1.43, "N96–N65": 2.43, "N96–N66": 2.44, "N65–N66": 2.46}, "new_bonds_angstrom": {"N63–N65": 1.42, "N63–N66": 1.43, "N63–N96": 1.41}, "broken_bonds_angstrom": {"Ga48–N63": 3.7, "N63–Ga88": 3.66, "N63–Ga89": 3.58}, "largest_move_of_a_host_atom_angstrom": {"within 5 Å": 2.44, "beyond": 0.13}, "hirshfeld_spins": {"N63": 0.43, "N65": 0.1, "N66": 0.1, "N96": 0.1}, "hyperfine_couplings_MHz": [{"atom": "N63", "isotope": "N-14", "isotropic": 65.6, "principal_values": [34.1, 34.1, 128.7]}, {"atom": "Ga84", "isotope": "Ga-69", "isotropic": 82.1, "principal_values": [69.3, 70.3, 106.6]}, {"atom": "Ga83", "isotope": "Ga-69", "isotropic": 78.1, "principal_values": [65.6, 66.7, 102.0]}, {"atom": "N66", "isotope": "N-14", "isotropic": 5.3, "principal_values": [-0.8, -0.2, 16.8]}], "localised_orbitals": [{"eV": -0.5, "spin": "up", "filling": 1.0, "share_on_the_near_atoms": 0.59, "largest_shares": {"N63": 0.11, "Ga89": 0.09, "Ga88": 0.07, "N96": 0.07}}, {"eV": -0.37, "spin": "down", "filling": 1.0, "share_on_the_near_atoms": 0.49, "largest_shares": {"Ga89": 0.16, "Ga88": 0.14, "Ga48": 0.12, "N73": 0.05}}, {"eV": -0.22, "spin": "up", "filling": 1.0, "share_on_the_near_atoms": 0.58, "largest_shares": {"N63": 0.14, "Ga88": 0.08, "Ga89": 0.07, "Ga48": 0.06}}, {"eV": 1.74, "spin": "down", "filling": 0.0, "share_on_the_near_atoms": 0.81, "largest_shares": {"N63": 0.37, "N66": 0.09, "N65": 0.09, "N96": 0.09}}], "included_correction_for_periodic_images_eV": 0.46, "near_atoms_angstrom": {"N63": [0.44, 0.14, 0.19], "N65": [1.15, -0.93, -0.42], "N66": [0.49, 1.44, -0.41], "N96": [0.16, 0.06, 1.57], "Ga108": [-1.74, -0.53, 2.37], "Ga50": [1.22, -1.19, -2.51], "Ga78": [0.75, -3.0, 0.1], "Ga51": [0.4, 1.7, -2.55], "Ga82": [-0.94, 2.97, 0.12], "Ga89": [-3.1, 0.62, -0.05], "Ga111": [0.49, 1.81, 2.6], "N36": [-0.13, -0.01, -3.21], "Ga83": [3.13, -0.7, 0.12], "Ga84": [2.29, 2.28, 0.12], "Ga88": [-2.32, -2.25, -0.04], "Ga110": [1.39, -1.28, 2.64], "Ga48": [-1.9, -0.54, -2.6], "N75": [-2.63, 2.43, -0.61], "N62": [-0.96, -3.53, -0.57], "N104": [-3.09, 0.75, 1.91], "N103": [-2.23, -2.32, 1.9], "N43": [-2.3, -2.33, -3.17], "N44": [-3.2, 0.73, -3.26], "N73": [-4.92, 0.21, -0.62], "N70": [-4.08, -2.82, -0.61]}}, "change of HSE06's formation energy in a cell of twice the area, eV": -0.09, "higher_forms_without_the_electronic_search": {"r²SCAN": [{"eV_higher": 0.03, "net_spin_moment_mu_B": 1, "new_bonds_angstrom": {"N63–N65": 1.44, "N63–N66": 1.45, "N63–N96": 1.43}, "broken_bonds_angstrom": {"Ga48–N63": 3.67, "N63–Ga88": 3.63, "N63–Ga89": 3.55}}, {"eV_higher": 0.08, "net_spin_moment_mu_B": 1, "new_bonds_angstrom": {"N63–N66": 1.46, "N63–N96": 1.43}, "broken_bonds_angstrom": {"Ga48–N63": 3.86, "N63–Ga88": 3.71, "N63–Ga89": 3.04}}, {"eV_higher": 0.34, "net_spin_moment_mu_B": 1, "new_bonds_angstrom": {"N65–N66": 1.36, "N66–N96": 1.31}, "broken_bonds_angstrom": {"Ga51–N66": 3.61, "N66–Ga82": 3.51, "N66–Ga84": 3.27, "N96–Ga111": 2.4}}, {"eV_higher": 0.4, "net_spin_moment_mu_B": 1, "new_bonds_angstrom": {"N63–N96": 1.45, "N65–N96": 1.45, "N66–N96": 1.46}, "broken_bonds_angstrom": {"N96–Ga108": 3.33, "N96–Ga110": 3.58, "N96–Ga111": 3.49}}]}}, {"charge": "+1", "formation_energy_eV": {"HSE06": 6.81, "HISS": 7.21, "r²SCAN": 7.31}, "in_HSE06": {"net_spin_moment_mu_B": 0, "atoms": [{"atom": "N96", "bonds_angstrom": {"N63": 1.514, "Ga111": 2.013, "Ga108": 2.038, "Ga110": 2.054}, "bond_angles_degrees": [100.7, 101.6, 102.6, 114.2, 116.8, 118.3], "iao_charge": -0.55, "iao_charge_in_the_clean_stack": -0.86}, {"atom": "N65", "bonds_angstrom": {"N63": 1.513, "Ga83": 1.999, "Ga50": 2.054, "Ga78": 2.101}, "bond_angles_degrees": [97.6, 104.7, 105.6, 115.4, 115.6, 115.8], "iao_charge": -0.55, "iao_charge_in_the_clean_stack": -0.85}, {"atom": "N66", "bonds_angstrom": {"N63": 1.524, "Ga84": 1.994, "Ga51": 2.089, "Ga82": 2.091}, "bond_angles_degrees": [97.9, 104.8, 105.9, 115.0, 115.3, 115.9], "iao_charge": -0.55, "iao_charge_in_the_clean_stack": -0.85}, {"atom": "N63", "bonds_angstrom": {"N65": 1.513, "N96": 1.514, "N66": 1.524}, "bond_angles_degrees": [111.1, 111.5, 112.7], "iao_charge": 0.03, "iao_charge_in_the_clean_stack": -0.85}, {"atom": "Ga48", "bonds_angstrom": {"N43": 1.933, "N44": 1.943, "N36": 1.965}, "bond_angles_degrees": [107.8, 109.3, 110.7], "iao_charge": 0.69, "iao_charge_in_the_clean_stack": 0.85}, {"atom": "Ga88", "bonds_angstrom": {"N70": 1.939, "N103": 1.947, "N62": 1.95}, "bond_angles_degrees": [102.0, 109.0, 111.3], "iao_charge": 0.67, "iao_charge_in_the_clean_stack": 0.85}, {"atom": "Ga89", "bonds_angstrom": {"N73": 1.945, "N75": 1.954, "N104": 1.968}, "bond_angles_degrees": [102.7, 108.1, 109.5], "iao_charge": 0.64, "iao_charge_in_the_clean_stack": 0.85}], "distances_across_the_defect_angstrom": {"N65–N63": 1.51, "N96–N63": 1.51, "N66–N63": 1.52, "N96–N65": 2.5, "N96–N66": 2.51, "N65–N66": 2.53}, "new_bonds_angstrom": {"N63–N65": 1.51, "N63–N66": 1.52, "N63–N96": 1.51}, "broken_bonds_angstrom": {"Ga48–N63": 3.44, "N63–Ga88": 3.44, "N63–Ga89": 3.35}, "largest_move_of_a_host_atom_angstrom": {"within 5 Å": 2.18, "beyond": 0.12}, "localised_orbitals": [{"eV": -0.3, "spin": "both", "filling": 1.0, "share_on_the_near_atoms": 0.53, "largest_shares": {"N63": 0.11, "Ga89": 0.08, "Ga88": 0.07, "Ga48": 0.07}}, {"eV": 0.43, "spin": "both", "filling": 1.0, "share_on_the_near_atoms": 0.65, "largest_shares": {"N63": 0.21, "Ga88": 0.07, "Ga89": 0.07, "Ga48": 0.06}}], "included_correction_for_periodic_images_eV": 0.12, "near_atoms_angstrom": {"N63": [0.21, 0.08, 0.1], "N65": [1.18, -0.96, -0.42], "N96": [0.14, 0.05, 1.61], "N66": [0.5, 1.48, -0.42], "Ga108": [-1.68, -0.51, 2.35], "Ga50": [1.21, -1.19, -2.46], "Ga51": [0.39, 1.7, -2.49], "Ga78": [0.76, -2.95, 0.08], "Ga82": [-0.9, 2.94, 0.1], "Ga89": [-3.1, 0.61, -0.06], "Ga111": [0.49, 1.78, 2.57], "Ga83": [3.09, -0.69, 0.11], "N36": [-0.13, -0.01, -3.18], "Ga84": [2.26, 2.25, 0.12], "Ga110": [1.37, -1.25, 2.62], "Ga48": [-1.91, -0.54, -2.55], "Ga88": [-2.33, -2.24, -0.05], "N75": [-2.62, 2.43, -0.61], "N104": [-3.08, 0.74, 1.91], "N62": [-0.96, -3.53, -0.57], "N103": [-2.23, -2.31, 1.9], "N43": [-2.31, -2.33, -3.16], "N44": [-3.2, 0.73, -3.25], "N73": [-4.92, 0.22, -0.62], "N70": [-4.09, -2.82, -0.61]}}, "change of HSE06's formation energy in a cell of twice the area, eV": -0.06, "higher_forms_without_the_electronic_search": {"HSE06": [{"eV_higher": 0.28, "net_spin_moment_mu_B": 0}, {"eV_higher": 0.34, "net_spin_moment_mu_B": 4}], "r²SCAN": [{"eV_higher": 0.07, "net_spin_moment_mu_B": 4}, {"eV_higher": 0.24, "net_spin_moment_mu_B": 0, "new_bonds_angstrom": {"N63–N65": 1.54, "N63–N66": 1.56, "N63–N96": 1.54}, "broken_bonds_angstrom": {"Ga48–N63": 3.42, "N63–Ga88": 3.41, "N63–Ga89": 3.32}}, {"eV_higher": 0.29, "net_spin_moment_mu_B": 0, "new_bonds_angstrom": {"N63–N65": 1.39, "N63–N96": 1.39}, "broken_bonds_angstrom": {"Ga48–N63": 3.5, "N63–Ga88": 3.15, "N63–Ga89": 3.41}}, {"eV_higher": 0.34, "net_spin_moment_mu_B": 0, "new_bonds_angstrom": {"N65–N66": 1.39, "N66–N96": 1.38}, "broken_bonds_angstrom": {"Ga51–N66": 3.46, "N66–Ga82": 3.37, "N66–Ga84": 3.04}}, {"eV_higher": 0.52, "net_spin_moment_mu_B": 0, "new_bonds_angstrom": {"N63–N96": 1.57, "N65–N96": 1.54, "N66–N96": 1.56}, "broken_bonds_angstrom": {"N96–Ga108": 3.14, "N96–Ga110": 3.39, "N96–Ga111": 3.31}}, {"eV_higher": 1.06, "net_spin_moment_mu_B": 0, "new_bonds_angstrom": {"N63–Ga108": 2.12, "N96–N123": 1.55}, "broken_bonds_angstrom": {"Ga108–N123": 2.55}}, {"eV_higher": 1.27, "net_spin_moment_mu_B": 0}, {"eV_higher": 1.58, "net_spin_moment_mu_B": 0, "new_bonds_angstrom": {"N65–N96": 1.26}, "broken_bonds_angstrom": {"Ga50–N65": 3.65, "N65–Ga78": 2.38}}, {"eV_higher": 2.2, "net_spin_moment_mu_B": 2, "new_bonds_angstrom": {"N63–N65": 1.53, "N63–N66": 1.55, "N63–N96": 1.54}, "broken_bonds_angstrom": {"Ga48–N63": 3.44, "N63–Ga88": 3.47, "N63–Ga89": 3.35}}]}}, {"charge": "0", "formation_energy_eV": {"HSE06": 7.81, "HISS": 8.13, "r²SCAN": 7.38}, "in_HSE06": {"net_spin_moment_mu_B": 3, "atoms": [{"atom": "N96", "bonds_angstrom": {"Ga108": 1.91, "Ga111": 1.912, "Ga110": 1.931}, "bond_angles_degrees": [112.9, 112.9, 113.6], "iao_charge": -0.64, "iao_charge_in_the_clean_stack": -0.86}, {"atom": "N65", "bonds_angstrom": {"Ga83": 1.91, "Ga78": 1.912, "Ga50": 1.916}, "bond_angles_degrees": [113.2, 114.1, 114.4], "iao_charge": -0.7, "iao_charge_in_the_clean_stack": -0.85}, {"atom": "N66", "bonds_angstrom": {"Ga84": 1.915, "Ga82": 1.92, "Ga51": 1.932}, "bond_angles_degrees": [114.2, 114.7, 114.7], "iao_charge": -0.67, "iao_charge_in_the_clean_stack": -0.85}, {"atom": "N63", "bonds_angstrom": {"Ga89": 1.929, "Ga88": 1.934, "Ga48": 1.947}, "bond_angles_degrees": [115.0, 115.1, 115.2], "iao_charge": -0.62, "iao_charge_in_the_clean_stack": -0.85}], "distances_across_the_defect_angstrom": {"N96–N65": 3.31, "N96–N66": 3.36, "N65–N66": 3.42, "N96–N63": 3.48, "N65–N63": 3.5, "N66–N63": 3.53}, "largest_move_of_a_host_atom_angstrom": {"within 5 Å": 0.24, "beyond": 0.03}, "hirshfeld_spins": {"N63": 0.68, "N96": 0.64, "N66": 0.58, "N65": 0.52}, "hyperfine_couplings_MHz": [{"atom": "N96", "isotope": "N-14", "isotropic": 14.2, "principal_values": [3.1, 3.1, 36.3]}, {"atom": "N63", "isotope": "N-14", "isotropic": 12.5, "principal_values": [0.7, 0.7, 36.0]}, {"atom": "N66", "isotope": "N-14", "isotropic": 13.2, "principal_values": [3.1, 3.1, 33.5]}, {"atom": "N65", "isotope": "N-14", "isotropic": 13.4, "principal_values": [4.2, 4.2, 31.8]}], "localised_orbitals": [{"eV": 0.5, "spin": "down", "filling": 1.0, "share_on_the_near_atoms": 0.77, "largest_shares": {"N65": 0.24, "N66": 0.19, "N96": 0.12, "N63": 0.11}}, {"eV": 1.81, "spin": "down", "filling": 0.0, "share_on_the_near_atoms": 0.83, "largest_shares": {"N66": 0.37, "N65": 0.3}}, {"eV": 1.96, "spin": "down", "filling": 0.0, "share_on_the_near_atoms": 0.83, "largest_shares": {"N63": 0.52, "N65": 0.12, "N66": 0.09}}, {"eV": 2.12, "spin": "down", "filling": 0.0, "share_on_the_near_atoms": 0.81, "largest_shares": {"N96": 0.56}}], "included_correction_for_periodic_images_eV": 0.0, "near_atoms_angstrom": {"N65": [1.41, -1.36, -0.63], "N96": [0.04, 0.0, 2.06], "N66": [0.48, 1.93, -0.65], "N63": [-2.0, -0.58, -0.7], "Ga108": [-1.76, -0.53, 2.44], "Ga50": [1.28, -1.24, -2.54], "Ga78": [0.82, -3.04, 0.07], "Ga51": [0.43, 1.77, -2.57], "Ga83": [3.08, -0.75, 0.08], "Ga82": [-0.91, 3.03, 0.09], "Ga84": [2.22, 2.26, 0.08], "Ga111": [0.44, 1.78, 2.62], "Ga48": [-1.79, -0.51, -2.64], "Ga89": [-3.14, 0.79, 0.04], "Ga88": [-2.24, -2.35, 0.03], "Ga110": [1.34, -1.29, 2.66], "N36": [-0.02, 0.01, -3.26]}}, "change of HSE06's formation energy in a cell of twice the area, eV": -0.02, "higher_forms_without_the_electronic_search": {"HSE06": [{"eV_higher": 0.05, "net_spin_moment_mu_B": 1}], "r²SCAN": [{"eV_higher": 0.1, "net_spin_moment_mu_B": 1}]}}, {"charge": "−1", "formation_energy_eV": {"HSE06": 9.23, "HISS": 9.79, "r²SCAN": 8.35}, "in_HSE06": {"net_spin_moment_mu_B": 2, "atoms": [{"atom": "N96", "bonds_angstrom": {"Ga108": 1.911, "Ga111": 1.911, "Ga110": 1.929}, "bond_angles_degrees": [114.8, 114.9, 115.3], "iao_charge": -0.59, "iao_charge_in_the_clean_stack": -0.86}, {"atom": "N65", "bonds_angstrom": {"Ga83": 1.924, "Ga78": 1.924, "Ga50": 1.933}, "bond_angles_degrees": [114.7, 115.8, 117.4], "iao_charge": -0.58, "iao_charge_in_the_clean_stack": -0.85}, {"atom": "N66", "bonds_angstrom": {"Ga84": 1.857, "Ga82": 1.869, "Ga51": 1.882}, "bond_angles_degrees": [111.5, 113.4, 114.0], "iao_charge": -0.89, "iao_charge_in_the_clean_stack": -0.85}, {"atom": "N63", "bonds_angstrom": {"Ga88": 1.863, "Ga89": 1.867, "Ga48": 1.882}, "bond_angles_degrees": [111.3, 112.6, 114.0], "iao_charge": -0.9, "iao_charge_in_the_clean_stack": -0.85}], "distances_across_the_defect_angstrom": {"N96–N66": 3.36, "N66–N63": 3.43, "N96–N65": 3.44, "N65–N66": 3.44, "N96–N63": 3.44, "N65–N63": 3.49}, "largest_move_of_a_host_atom_angstrom": {"within 5 Å": 0.22, "beyond": 0.05}, "hirshfeld_spins": {"N65": 0.73, "N96": 0.73}, "hyperfine_couplings_MHz": [{"atom": "N96", "isotope": "N-14", "isotropic": 19.8, "principal_values": [0.6, 0.8, 58.1]}, {"atom": "N65", "isotope": "N-14", "isotropic": 19.1, "principal_values": [-0.1, 0.1, 57.4]}, {"atom": "N66", "isotope": "N-14", "isotropic": 5.5, "principal_values": [3.2, 3.5, 10.0]}, {"atom": "N123", "isotope": "N-14", "isotropic": 5.3, "principal_values": [3.5, 3.5, 8.9]}], "localised_orbitals": [{"eV": 0.54, "spin": "down", "filling": 1.0, "share_on_the_near_atoms": 0.7, "largest_shares": {"N66": 0.26, "N63": 0.25, "N65": 0.05, "N96": 0.04}}, {"eV": 0.55, "spin": "up", "filling": 1.0, "share_on_the_near_atoms": 0.67, "largest_shares": {"N66": 0.34, "N63": 0.19}}, {"eV": 0.87, "spin": "up", "filling": 1.0, "share_on_the_near_atoms": 0.78, "largest_shares": {"N63": 0.42, "N66": 0.24}}, {"eV": 1.12, "spin": "down", "filling": 1.0, "share_on_the_near_atoms": 0.8, "largest_shares": {"N63": 0.35, "N66": 0.33}}, {"eV": 2.34, "spin": "down", "filling": 0.0, "share_on_the_near_atoms": 0.82, "largest_shares": {"N65": 0.4, "N96": 0.21, "N66": 0.07}}, {"eV": 2.73, "spin": "down", "filling": 0.0, "share_on_the_near_atoms": 0.82, "largest_shares": {"N96": 0.45, "N65": 0.27}}], "included_correction_for_periodic_images_eV": 0.09, "near_atoms_angstrom": {"N66": [0.48, 1.88, -0.61], "N63": [-1.91, -0.57, -0.65], "N96": [0.04, 0.0, 2.13], "N65": [1.47, -1.42, -0.66], "Ga108": [-1.78, -0.53, 2.41], "Ga51": [0.43, 1.77, -2.49], "Ga82": [-0.87, 2.99, 0.04], "Ga50": [1.27, -1.24, -2.57], "Ga48": [-1.79, -0.51, -2.53], "Ga84": [2.17, 2.27, 0.06], "Ga78": [0.8, -3.07, 0.07], "Ga89": [-3.09, 0.73, 0.0], "Ga83": [3.11, -0.73, 0.09], "Ga111": [0.45, 1.8, 2.61], "Ga88": [-2.25, -2.28, 0.0], "N36": [-0.03, 0.02, -3.25], "Ga110": [1.35, -1.3, 2.68]}}, "change of HSE06's formation energy in a cell of twice the area, eV": 0.0, "higher_forms_without_the_electronic_search": {"r²SCAN": [{"eV_higher": 0.66, "net_spin_moment_mu_B": 0}, {"eV_higher": 0.74, "net_spin_moment_mu_B": 0, "new_bonds_angstrom": {"N63–Ga108": 2.05, "N96–N123": 1.55}, "broken_bonds_angstrom": {"Ga108–N123": 2.6}}]}}, {"charge": "−2", "formation_energy_eV": {"HSE06": 11.18, "HISS": 12.11, "r²SCAN": 9.86}, "in_HSE06": {"net_spin_moment_mu_B": 1, "atoms": [{"atom": "N96", "bonds_angstrom": {"Ga111": 1.906, "Ga108": 1.906, "Ga110": 1.924}, "bond_angles_degrees": [115.3, 115.5, 116.1], "iao_charge": -0.57, "iao_charge_in_the_clean_stack": -0.86}, {"atom": "N65", "bonds_angstrom": {"Ga78": 1.846, "Ga83": 1.848, "Ga50": 1.859}, "bond_angles_degrees": [111.7, 113.3, 115.6], "iao_charge": -0.91, "iao_charge_in_the_clean_stack": -0.85}, {"atom": "N66", "bonds_angstrom": {"Ga84": 1.847, "Ga82": 1.848, "Ga51": 1.868}, "bond_angles_degrees": [112.8, 113.6, 116.1], "iao_charge": -0.91, "iao_charge_in_the_clean_stack": -0.85}, {"atom": "N63", "bonds_angstrom": {"Ga89": 1.851, "Ga88": 1.853, "Ga48": 1.872}, "bond_angles_degrees": [112.3, 112.7, 115.5], "iao_charge": -0.91, "iao_charge_in_the_clean_stack": -0.85}, {"atom": "Ga136", "bonds_angstrom": {"N129": 1.872, "N122": 1.899, "N121": 1.901}, "bond_angles_degrees": [114.1, 117.5, 119.1], "iao_charge": 0.96, "iao_charge_in_the_clean_stack": 0.96}, {"atom": "O153", "bonds_angstrom": {"Si185": 1.625, "Ga150": 1.859}, "bond_angles_degrees": [115.9], "iao_charge": -0.87, "iao_charge_in_the_clean_stack": -0.81}], "distances_across_the_defect_angstrom": {"N96–N65": 3.36, "N96–N66": 3.4, "N65–N66": 3.42, "N65–N63": 3.46, "N66–N63": 3.47, "N96–N63": 3.47}, "broken_bonds_angstrom": {"Ga136–O153": 2.85}, "largest_move_of_a_host_atom_angstrom": {"within 5 Å": 0.21, "beyond": 0.46}, "hirshfeld_spins": {"N96": 0.73}, "hyperfine_couplings_MHz": [{"atom": "N96", "isotope": "N-14", "isotropic": 41.6, "principal_values": [2.8, 2.9, 119.2]}, {"atom": "Ga108", "isotope": "Ga-69", "isotropic": -116.4, "principal_values": [-118.4, -117.4, -113.3]}, {"atom": "Ga111", "isotope": "Ga-69", "isotropic": -99.8, "principal_values": [-102.3, -101.4, -95.8]}, {"atom": "Ga110", "isotope": "Ga-69", "isotropic": -95.3, "principal_values": [-97.4, -95.9, -92.7]}], "localised_orbitals": [{"eV": 1.41, "spin": "up", "filling": 1.0, "share_on_the_near_atoms": 0.8, "largest_shares": {"N66": 0.3, "N63": 0.29, "N65": 0.1}}, {"eV": 1.48, "spin": "down", "filling": 1.0, "share_on_the_near_atoms": 0.81, "largest_shares": {"N63": 0.35, "N66": 0.27, "N65": 0.07}}, {"eV": 1.54, "spin": "up", "filling": 1.0, "share_on_the_near_atoms": 0.76, "largest_shares": {"N65": 0.33, "N63": 0.18, "N66": 0.15}}, {"eV": 1.63, "spin": "down", "filling": 1.0, "share_on_the_near_atoms": 0.77, "largest_shares": {"N65": 0.37, "N66": 0.18, "N63": 0.11}}, {"eV": 3.0, "spin": "down", "filling": 0.0, "share_on_the_near_atoms": 0.81, "largest_shares": {"N96": 0.66}}], "included_correction_for_periodic_images_eV": 0.42, "near_atoms_angstrom": {"N65": [1.44, -1.34, -0.61], "N66": [0.5, 1.94, -0.63], "N63": [-1.93, -0.54, -0.66], "N96": [0.06, 0.01, 2.13], "Ga108": [-1.75, -0.51, 2.39], "Ga50": [1.3, -1.23, -2.46], "Ga51": [0.44, 1.77, -2.49], "Ga78": [0.88, -2.98, 0.01], "Ga48": [-1.76, -0.49, -2.52], "Ga82": [-0.85, 3.02, 0.03], "Ga84": [2.19, 2.26, 0.04], "Ga83": [3.07, -0.75, 0.04], "Ga88": [-2.21, -2.25, -0.02], "Ga89": [-3.08, 0.76, -0.01], "Ga111": [0.47, 1.82, 2.59], "Ga110": [1.39, -1.28, 2.63], "N36": [0.0, 0.03, -3.25], "N122": [-0.93, -3.53, 4.62], "N121": [-0.37, 4.85, 4.77], "Ga136": [-1.34, -5.36, 4.94], "Ga150": [-3.82, 3.85, 5.2], "N129": [-3.52, 5.62, 4.44], "O153": [-3.1, 4.42, 6.82], "Si185": [-4.11, 5.25, 7.79]}}, "change of HSE06's formation energy in a cell of twice the area, eV": -0.07, "higher_forms_without_the_electronic_search": {"HSE06": [{"eV_higher": 0.06, "net_spin_moment_mu_B": 1, "broken_bonds_angstrom": {"Ga136–O153": 2.93, "Ga149–O152": 3.27}}], "r²SCAN": [{"eV_higher": 0.05, "net_spin_moment_mu_B": 1, "broken_bonds_angstrom": {"Ga136–O153": 2.9, "Ga149–O152": 3.27}}]}}, {"charge": "−3", "formation_energy_eV": {"HSE06": 13.62, "HISS": 15.0, "r²SCAN": 11.83}, "in_HSE06": {"net_spin_moment_mu_B": 0, "atoms": [{"atom": "N96", "bonds_angstrom": {"Ga111": 1.832, "Ga108": 1.837, "Ga110": 1.851}, "bond_angles_degrees": [113.7, 113.9, 114.0], "iao_charge": -0.91, "iao_charge_in_the_clean_stack": -0.86}, {"atom": "N65", "bonds_angstrom": {"Ga50": 1.838, "Ga78": 1.838, "Ga83": 1.841}, "bond_angles_degrees": [113.8, 115.1, 116.0], "iao_charge": -0.91, "iao_charge_in_the_clean_stack": -0.85}, {"atom": "N66", "bonds_angstrom": {"Ga82": 1.84, "Ga84": 1.842, "Ga51": 1.846}, "bond_angles_degrees": [114.8, 115.4, 116.1], "iao_charge": -0.91, "iao_charge_in_the_clean_stack": -0.85}, {"atom": "N63", "bonds_angstrom": {"Ga89": 1.843, "Ga88": 1.847, "Ga48": 1.853}, "bond_angles_degrees": [114.3, 114.4, 115.5], "iao_charge": -0.91, "iao_charge_in_the_clean_stack": -0.85}, {"atom": "Ga136", "bonds_angstrom": {"N129": 1.874, "N122": 1.879, "N121": 1.896}, "bond_angles_degrees": [114.6, 118.2, 119.7], "iao_charge": 0.95, "iao_charge_in_the_clean_stack": 0.96}, {"atom": "O153", "bonds_angstrom": {"Si185": 1.62, "Ga150": 1.846}, "bond_angles_degrees": [116.7], "iao_charge": -0.87, "iao_charge_in_the_clean_stack": -0.81}, {"atom": "Ga149", "bonds_angstrom": {"N123": 1.846, "N135": 1.89, "N133": 1.892}, "bond_angles_degrees": [115.5, 118.4, 118.9], "iao_charge": 0.96, "iao_charge_in_the_clean_stack": 0.98}, {"atom": "O152", "bonds_angstrom": {"Si201": 1.589, "Ga148": 1.817}, "bond_angles_degrees": [126.4], "iao_charge": -0.88, "iao_charge_in_the_clean_stack": -0.81}], "distances_across_the_defect_angstrom": {"N96–N65": 3.41, "N96–N66": 3.44, "N96–N63": 3.49, "N65–N66": 3.49, "N66–N63": 3.52, "N65–N63": 3.53}, "broken_bonds_angstrom": {"Ga136–O153": 2.99, "Ga149–O152": 3.34}, "largest_move_of_a_host_atom_angstrom": {"within 5 Å": 0.21, "beyond": 0.99}, "localised_orbitals": [{"eV": 1.15, "spin": "both", "filling": 1.0, "share_on_the_near_atoms": 0.68, "largest_shares": {"N65": 0.16, "N66": 0.15, "N63": 0.14, "N96": 0.13}}, {"eV": 1.86, "spin": "both", "filling": 1.0, "share_on_the_near_atoms": 0.81, "largest_shares": {"N63": 0.36, "N66": 0.25, "N65": 0.07}}, {"eV": 1.96, "spin": "both", "filling": 1.0, "share_on_the_near_atoms": 0.77, "largest_shares": {"N96": 0.39, "N66": 0.19, "N63": 0.09}}, {"eV": 2.02, "spin": "both", "filling": 1.0, "share_on_the_near_atoms": 0.78, "largest_shares": {"N65": 0.43, "N96": 0.1, "N66": 0.07, "N63": 0.07}}], "included_correction_for_periodic_images_eV": 1.11, "near_atoms_angstrom": {"N96": [0.05, 0.04, 2.1], "N65": [1.48, -1.34, -0.67], "N63": [-1.95, -0.51, -0.7], "N66": [0.51, 2.01, -0.68], "Ga108": [-1.68, -0.46, 2.48], "Ga50": [1.31, -1.21, -2.49], "Ga78": [0.88, -2.94, 0.02], "Ga88": [-2.2, -2.2, 0.0], "Ga51": [0.45, 1.8, -2.52], "Ga48": [-1.77, -0.47, -2.55], "Ga83": [3.06, -0.73, 0.05], "Ga84": [2.18, 2.28, 0.04], "Ga111": [0.44, 1.76, 2.58], "Ga89": [-3.06, 0.78, 0.01], "Ga82": [-0.84, 3.05, 0.02], "Ga110": [1.32, -1.19, 2.63], "N36": [0.0, 0.05, -3.28], "N123": [-1.76, -0.47, 4.46], "Ga149": [-3.05, 0.78, 4.87], "N122": [-0.91, -3.51, 4.56], "N135": [-2.55, 2.58, 4.62], "Ga148": [-2.23, -2.21, 5.13], "N133": [-4.87, 0.29, 4.66], "N121": [-0.36, 4.89, 4.76], "Ga136": [-1.32, -5.31, 4.89], "O152": [-2.29, -1.77, 6.89], "Ga150": [-3.84, 3.9, 5.18], "N129": [-3.51, 5.67, 4.45], "O153": [-3.15, 4.35, 6.83], "Si201": [-3.59, -1.73, 7.81], "Si185": [-4.1, 5.22, 7.81]}}, "change of HSE06's formation energy in a cell of twice the area, eV": -0.09}], "to_add_to_HSE06's_formation_energies_eV": {"with Ga from GaN that is in equilibrium with the element N": -1.12}, "agreement_of_the_functionals": {"formation_energies_of_one_sign": "8 of 8"}, "run_times": ["r²SCAN relaxation in our DFT code, 54 runs (265 to 266 atoms): 59 to 1,407 s each on 16 vCPUs (AMD EPYC, AMD EPYC 9755, Intel Xeon, Intel Xeon 6975P-C).", "search of the defect's forms with the learned potential PET-MAD, 2 runs (265 atoms): 332 to 476 s each on 16 vCPUs (AMD EPYC).", "r²SCAN single point with a search for lower states in our DFT code, 11 runs (265 to 266 atoms): 203 to 877 s each on 16 vCPUs (AMD EPYC, Intel Xeon, Intel Xeon 6975P-C).", "r²SCAN rough single points on the proposed forms in our DFT code, 8 runs (265 atoms): 126 to 275 s each on 16 vCPUs (AMD EPYC, AMD EPYC 9755, Intel Xeon).", "r²SCAN relaxation in our DFT code, 3 runs (265 atoms): 13 to 34 s each on one H100.", "relaxations with a learned potential, and not DFT, 16 runs (265 atoms): 6 to 20 s each on one shared H100.", "HSE06 relaxation in our DFT code, 6 runs (265 to 266 atoms): 371 to 961 s each on 16 vCPUs (AMD EPYC, Intel Xeon).", "HSE06 single point with a search for lower states in our DFT code (266 atoms): 41 s on one H200.", "HSE06 relaxation in our DFT code, 9 runs (265 atoms): 409 to 1,548 s each on 32 vCPUs (AMD EPYC, Intel Xeon).", "HSE06 single point with a search for lower states in our DFT code, 19 runs (265 atoms): 649 to 6,144 s each on 32 vCPUs (AMD EPYC, Intel Xeon).", "HSE06 relaxation in our DFT code, 9 runs (265 to 531 atoms): 27 to 97 s each on one H100.", "HSE06 single point with a search for lower states in our DFT code, 3 runs (265 atoms): 40 to 130 s each on one H100.", "r²SCAN single point with a search for lower states in our DFT code (265 atoms): 16 s on one H100.", "HISS single point with a search for lower states in our DFT code, 7 runs (265 atoms): 699 to 2,910 s each on 32 vCPUs (AMD EPYC, Intel Xeon).", "HISS single point with a search for lower states in our DFT code (266 atoms): 93 s on one H200.", "HISS single point with a search for lower states in our DFT code (265 atoms): 59 s on one H100.", "TASK single point with a search for lower states in our DFT code, 8 runs (265 to 266 atoms): 142 to 718 s each on 16 vCPUs (AMD EPYC, Intel Xeon, Intel Xeon 6975P-C).", "TASK single point with a search for lower states in our DFT code (265 atoms): 16 s on one H100.", "HSE06 relaxation in our DFT code (532 atoms): 36 s on one H200."]}